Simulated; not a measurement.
{"formula": "Ti3IrN", "space_group": "Imma", "property": "electric field gradients and quadrupole couplings", "method": {"name": "r²SCAN", "program": "dft", "known_error": "These runs use's own PAW data, which differ from the ground state's."}, "notes": ["The gradients are for atoms at rest. Vzz is the tensor's principal value of largest size. A coupling is the size of eQVzz/h, for the isotope's tabulated quadrupole moment Q (Stone, IAEA, INDC(NDS)-0833, 2021). A site's number counts its element's sites in the structure's order.", "Spin–orbit coupling is left out, which can move the gradients at and beside Ir. In our tests it moved some heavy elements' by next to nothing, and Bi's in Bi₂Se₃ by over half."], "caution": "Some of these results are doubtful; see the notes after them.", "structure": {"cell": {"a": 5.773, "b": 8.095, "c": 5.809}, "sites": [["Ti", "4e", 0, 0.25, 0.0791], ["Ti", "8g", 0.25, 0.5452, 0.25], ["Ir", "4e", 0, 0.25, 0.5066], ["N", "4a", 0, 0, 0]], "relaxed_in": "r²SCAN", "starting_structure": "a calculated one from the Alexandria database"}, "values": {"sites": {"Ti1": {"Vzz_1e21_V_per_m2": -3.96, "asymmetry": 0.29, "isotope": "49Ti", "quadrupole_coupling_size_MHz": 23.6, "highest_NQR_line_MHz": 5.02}, "Ti2": {"Vzz_1e21_V_per_m2": -4.34, "asymmetry": 0.1, "isotope": "49Ti", "quadrupole_coupling_size_MHz": 25.9, "highest_NQR_line_MHz": 5.55}, "Ir": {"Vzz_1e21_V_per_m2": -8.3, "asymmetry": 0.01, "Vzz_axis": "along a", "isotope": "191Ir", "quadrupole_coupling_size_MHz": 164, "highest_NQR_line_MHz": 81.9}, "N": {"Vzz_1e21_V_per_m2": -0.25, "asymmetry": 0.68, "isotope": "14N", "quadrupole_coupling_size_MHz": 0.124, "highest_NQR_line_MHz": 0.115}}}, "ground_state": {"method": "r²SCAN", "program": "dft", "energy_above_hull_meV_per_atom": 0, "magnetic_order": "none"}, "notes_on_the_results": {"notes": ["By Löwdin's projections in the DFT code, Ir's d orbitals hold 7.95 electrons, and dxy + dx²−y² − (dxz + dyz)/2 − dz² is +0.04, with z along the axis of Vzz. These counts move charge from anions to cations, so they compare only between sites with like neighbours, and to about 0.03 electron. A positive imbalance makes Vzz more positive, but uneven p orbitals, which aren't counted, often outweigh it.", "The gradient at Ir is less sure than the known error says.", "At Ti1, Ti2 and N, a coarser mesh of k-points may change the gradient by up to a quarter, or by 0.04 × 10²¹ V/m² where it is small."]}, "run_times": {"this_property": ["r²SCAN single point with electric field gradients (10 atoms, 14×14×14 k-mesh): 71 s on 4 vCPUs (Intel Xeon).", "r²SCAN single point with electric field gradients on a coarser k-mesh as a check (10 atoms, 11×11×11 k-mesh): 79 s on 4 vCPUs (Intel Xeon).", "r²SCAN single point (10 atoms, 9×9×9 k-mesh): 32 s on 4 vCPUs (AMD EPYC).", "Together these used 12 vCPU-minutes."]}}